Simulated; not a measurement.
{"material": "amorphous SiO₂/largely crystalline HfO₂ with an oxide layer of 75% Ta and 25% Cs", "family": "dipole layers between amorphous silica and largely crystalline hafnia", "design": {"dopant": "Ta", "codopant": "Cs", "share": 25}, "added_cations_1e14_per_cm2": {"Cs": 1.81, "Ta": 5.44}, "method": "Learned potentials made this structure. NEP89 quenched the two films, and PET-MAD relaxed them, and then, with every mass set to 25 u, melted the middle of the stack at 5000 K, held it at 3200 K for 4.5 ps, cooled it to 1400 K in 9 ps and then to 100 K, and relaxed it. r²SCAN at 500 eV (PAW, Γ point, dipole correction) then relaxed it for up to 12 steps, towards 0.12 eV/Å. Atoms tagged 0 stayed where the potentials put them, and those tagged 2 moved as one body. The undoped stacks' and crystalline oxides' values were calculated beforehand in the DFT code, with the same PAW files. A threshold shift is the vacuum step of a blank, which is the same stack with a layer of HfO₂, less this stack's.", "check_against_measurements": "This method missed its check: for six elements, differences between mean shifts were 0.32 V off, where 0.25 was allowed and predicting no change gives 0.44. That supports a large change's direction, and not its size. The other quantities are unchecked. No measured shift was compared for Cs.", "limits": "There is no silicon channel, gate metal or fixed charge, and the layer was put at the interface by hand. The potentials have no explicit long-range electrostatics. PET-MAD's energies favour large dipoles more than r²SCAN's do, so it probably exaggerates differences between layers. The slab's free faces can set its gap. The melt's height is fixed by an assumed volume for each oxide, which the added thickness mostly repeats.", "note": "This is one small glass. Its step scatters from glass to glass by 0.6 to 1.2 V, depending on the layer, so only the mean of many is a prediction. A state's shares are as the DFT code divides it among the atoms, and another division would give other shares.", "zero_of_the_shifts": "The blank only adds HfO₂ to HfO₂, which should shift nothing, yet its vacuum step lies 0.26 ± 0.05 V from that of the stack with no layer, for an unknown cause. So the zero of these shifts is unsure by about that much, and those from the blank were mostly more negative than the measured ones.", "threshold_shift_of_all_cells_V": {"mean": -0.837, "standard_error": 0.093, "cells": 128, "mean_from_the_stack_with_no_layer": -0.572}, "r2SCAN": {"vacuum_step_hafnia_less_silica_eV": -1.096, "slab_gap_eV": 3.468, "highest_filled_state_shares": {"Si": 0.05, "O": 0.95, "Hf": 0.0, "Ta": 0.0, "Cs": 0.0}, "lowest_empty_state_shares": {"Si": 0.01, "O": 0.36, "Hf": 0.03, "Ta": 0.6, "Cs": 0.0}, "threshold_shift_V": -0.757, "largest_force_left_eV_per_angstrom": 0.112, "dopants": {"Cs": {"effective_coordination_number": 8.25, "oxygen_bond_angstrom": 3.149, "share_of_its_oxygens_on_Si": 0.82, "share_of_its_oxygens_on_Hf": 0.24}, "Ta": {"effective_coordination_number": 4.55, "oxygen_bond_angstrom": 1.912, "share_of_its_oxygens_on_Si": 0.16, "share_of_its_oxygens_on_Hf": 0.72}}, "Si_O_Si_bridges": 45, "oxygens_on_one_Si": 7, "O_O_bonds": 0}, "structure_from_the_learned_potentials": {"cell_angstrom": [10.5, 10.5, 30.0], "elements": "Si Si Si O O O O O Si O O O O O O O O O Si O Si O O O Si O O O O O Si O Si O O Si Si O Si Si Si O O O Si O O O Si O O Si O Si Si O O O O O O O O Si O O O Si Si O Si Si Hf O O Hf Hf O Hf O O O O O O Hf O Hf O Hf Hf O O Hf Hf O O O O Hf O O Hf O O O O Hf Hf Hf O Hf O O O O O Hf O O O O O Hf O Hf Hf O Hf O O O Hf O Hf O O O O O Hf O O O O O Ta Ta Ta O O O Cs O Ta O O Cs O Ta O O O O O O O Ta", "tags": "101000110010010110110100101010110101100011110110011011010001100101011000122122212221121222221212122211121121112211112121112121221111222221211121111111111111111111111111", "positions_angstrom": [[5.094, 9.391, 10.687], [5.356, 6.507, 5.919], [5.475, 1.684, 9.289], [4.18, 5.397, 5.758], [1.628, 4.806, 5.687], [1.114, 8.47, 7.853], [8.119, 1.075, 14.96], [4.055, 4.561, 15.181], [8.049, 5.33, 6.131], [6.78, 2.412, 8.584], [0.293, 1.583, 12.54], [6.089, 2.103, 6.067], [2.906, 4.525, 7.982], [4.376, 0.724, 18.734], [0.042, 10.028, 6.055], [9.485, 1.83, 10.32], [1.32, 5.929, 9.885], [6.75, 5.894, 5.326], [2.72, 5.6, 9.184], [5.737, 0.27, 10.111], [1.043, 8.726, 6.261], [5.601, 8.131, 9.783], [2.514, 9.02, 5.702], [9.442, 9.755, 8.387], [0.393, 2.084, 9.447], [4.476, 9.098, 7.605], [3.493, 9.27, 10.534], [7.927, 3.803, 6.639], [2.23, 10.492, 12.339], [8.487, 1.21, 6.836], [0.142, 4.954, 10.674], [1.56, 1.216, 10.19], [0.017, 8.71, 9.011], [10.115, 3.93, 11.9], [3.513, 2.834, 6.046], [1.739, 1.423, 11.78], [9.558, 2.451, 11.849], [0.571, 7.324, 5.601], [4.574, 1.642, 6.419], [4.758, 7.742, 8.439], [3.855, 5.282, 13.772], [8.185, 2.26, 12.674], [4.874, 2.66, 10.433], [2.564, 10.446, 16.435], [0.358, 5.767, 6.04], [0.781, 3.609, 9.703], [0.804, 9.122, 10.388], [5.62, 6.753, 7.502], [9.351, 6.058, 8.565], [4.501, 4.35, 12.618], [9.209, 5.08, 9.814], [4.083, 9.208, 6.024], [3.572, 4.9, 10.38], [1.124, 6.748, 13.004], [9.804, 0.37, 7.259], [9.549, 7.486, 9.318], [4.896, 7.964, 5.3], [0.142, 5.61, 7.66], [4.504, 1.344, 8.023], [6.092, 2.724, 14.4], [5.028, 8.908, 15.501], [0.369, 1.413, 7.963], [4.37, 0.25, 5.601], [3.909, 3.628, 11.302], [9.456, 5.36, 5.304], [0.143, 6.179, 11.894], [3.315, 7.041, 8.606], [2.115, 9.173, 11.374], [7.658, 2.451, 14.237], [8.207, 6.273, 7.452], [3.06, 4.377, 6.359], [7.349, 2.369, 7.048], [8.334, 4.574, 20.616], [9.974, 5.117, 24.644], [6.477, 7.924, 24.699], [1.33, 10.247, 20.623], [1.228, 9.075, 24.268], [9.976, 10.367, 24.645], [8.225, 3.824, 24.273], [8.127, 8.05, 19.137], [1.226, 7.605, 22.878], [1.224, 5.081, 22.686], [2.975, 5.117, 24.639], [4.614, 6.472, 19.159], [6.161, 1.058, 20.915], [2.976, 1.241, 23.169], [3.077, 8.854, 20.51], [8.228, 9.074, 24.272], [6.473, 2.674, 24.7], [6.475, 1.238, 23.175], [1.225, 3.825, 24.268], [8.223, 2.353, 22.886], [3.275, 2.736, 17.066], [2.977, 6.491, 23.169], [6.431, 2.17, 19.309], [4.734, 10.33, 22.687], [3.022, 0.946, 21.022], [2.977, 7.927, 24.695], [4.731, 5.081, 22.688], [4.726, 3.825, 24.27], [9.857, 0.409, 17.951], [6.57, 6.212, 20.825], [9.883, 7.083, 19.083], [8.226, 7.604, 22.884], [7.891, 8.746, 16.412], [10.256, 0.947, 20.884], [8.225, 5.078, 22.689], [0.941, 9.644, 17.399], [4.785, 4.806, 20.57], [10.167, 2.116, 19.181], [4.728, 7.605, 22.881], [9.974, 1.239, 23.172], [10.104, 3.648, 20.864], [9.94, 6.245, 20.944], [5.292, 8.937, 18.499], [8.836, 6.064, 16.079], [8.225, 10.329, 22.69], [5.017, 3.055, 16.095], [6.475, 5.115, 24.646], [1.239, 3.355, 19.0], [8.692, 5.374, 18.683], [0.638, 8.728, 19.461], [1.224, 10.33, 22.686], [8.334, 0.138, 16.669], [9.979, 7.926, 24.696], [4.699, 10.225, 20.546], [4.73, 9.075, 24.27], [1.224, 2.354, 22.878], [1.297, 4.731, 20.604], [3.05, 3.705, 20.689], [6.48, 3.74, 20.855], [5.068, 0.977, 16.156], [6.477, 6.488, 23.173], [4.726, 2.355, 22.88], [9.975, 6.49, 23.171], [6.476, 10.365, 24.648], [2.977, 10.367, 24.638], [10.212, 9.653, 15.716], [2.974, 2.677, 24.693], [1.392, 6.148, 19.043], [3.024, 2.368, 18.972], [2.75, 8.395, 17.776], [9.976, 2.676, 24.697], [6.114, 8.81, 20.984], [9.695, 3.109, 17.289], [7.075, 0.874, 17.957], [9.361, 7.836, 15.574], [4.296, 10.068, 16.998], [8.433, 4.341, 16.811], [8.446, 3.684, 14.982], [6.658, 3.751, 17.116], [5.56, 9.168, 12.265], [1.165, 2.969, 15.11], [2.271, 5.681, 13.568], [6.362, 7.735, 19.576], [10.469, 7.713, 17.189], [0.147, 7.338, 14.186], [8.692, 9.524, 11.868], [2.075, 7.94, 12.397], [2.885, 7.354, 19.34], [4.844, 3.416, 19.007], [8.288, 2.817, 19.453], [1.593, 0.73, 18.852], [4.78, 6.657, 13.723], [2.937, 6.219, 21.065], [2.72, 2.696, 11.98], [7.519, 7.866, 14.068], [5.743, 8.211, 13.934]]}, "structure_after_r2SCAN": {"cell_angstrom": [10.5, 10.5, 30.0], "elements": "Si Si Si O O O O O Si O O O O O O O O O Si O Si O O O Si O O O O O Si O Si O O Si Si O Si Si Si O O O Si O O O Si O O Si O Si Si O O O O O O O O Si O O O Si Si O Si Si Hf O O Hf Hf O Hf O O O O O O Hf O Hf O Hf Hf O O Hf Hf O O O O Hf O O Hf O O O O Hf Hf Hf O Hf O O O O O Hf O O O O O Hf O Hf Hf O Hf O O O Hf O Hf O O O O O Hf O O O O O Ta Ta Ta O O O Cs O Ta O O Cs O Ta O O O O O O O Ta", "tags": "101000110010010110110100101010110101100011110110011011010001100101011000122122212221121222221212122211121121112211112121112121221111222221211121111111111111111111111111", "positions_angstrom": [[5.156, 9.399, 10.672], [5.356, 6.507, 5.919], [5.488, 1.668, 9.276], [4.18, 5.397, 5.758], [1.628, 4.806, 5.687], [1.114, 8.47, 7.853], [7.98, 0.699, 14.76], [4.308, 4.53, 15.189], [8.049, 5.33, 6.131], [6.78, 2.412, 8.584], [0.27, 1.613, 12.503], [6.089, 2.103, 6.067], [2.906, 4.525, 7.982], [4.465, 0.431, 18.549], [0.042, 10.028, 6.055], [9.485, 1.745, 10.266], [1.274, 5.898, 9.799], [6.75, 5.894, 5.326], [2.707, 5.599, 9.185], [5.814, 0.265, 10.085], [1.043, 8.726, 6.261], [5.609, 8.12, 9.772], [2.514, 9.02, 5.702], [9.442, 9.755, 8.387], [0.406, 2.031, 9.456], [4.476, 9.098, 7.605], [3.55, 9.384, 10.535], [7.927, 3.803, 6.639], [2.168, 10.458, 12.359], [8.487, 1.21, 6.836], [0.144, 4.873, 10.664], [1.576, 1.169, 10.191], [0.017, 8.71, 9.011], [9.87, 3.9, 11.836], [3.513, 2.834, 6.046], [1.724, 1.401, 11.785], [9.477, 2.384, 11.792], [0.571, 7.324, 5.601], [4.574, 1.642, 6.419], [4.758, 7.742, 8.439], [4.126, 5.211, 13.76], [8.101, 2.025, 12.551], [4.843, 2.629, 10.394], [2.667, 10.156, 16.229], [0.358, 5.767, 6.04], [0.805, 3.544, 9.781], [0.838, 9.096, 10.378], [5.62, 6.753, 7.502], [9.351, 6.058, 8.565], [4.615, 4.225, 12.582], [9.217, 5.078, 9.803], [4.083, 9.208, 6.024], [3.527, 4.893, 10.416], [1.386, 6.663, 12.969], [9.804, 0.37, 7.259], [9.545, 7.489, 9.322], [4.896, 7.964, 5.3], [0.142, 5.61, 7.66], [4.504, 1.344, 8.023], [6.078, 2.536, 14.342], [5.263, 8.734, 15.389], [0.369, 1.413, 7.963], [4.37, 0.25, 5.601], [3.907, 3.591, 11.285], [9.456, 5.36, 5.304], [0.428, 5.925, 11.956], [3.315, 7.041, 8.606], [2.164, 9.175, 11.343], [7.615, 2.153, 14.13], [8.207, 6.273, 7.452], [3.06, 4.377, 6.359], [7.349, 2.369, 7.048], [8.479, 4.258, 20.398], [10.148, 4.762, 24.415], [6.652, 7.569, 24.471], [1.493, 9.937, 20.408], [1.402, 8.72, 24.04], [10.15, 10.012, 24.416], [8.399, 3.47, 24.044], [8.314, 7.795, 19.017], [1.4, 7.25, 22.649], [1.398, 4.726, 22.457], [3.149, 4.762, 24.411], [4.812, 6.141, 18.9], [6.314, 0.728, 20.673], [3.15, 0.887, 22.941], [3.206, 8.524, 20.294], [8.402, 8.719, 24.044], [6.647, 2.32, 24.472], [6.649, 0.883, 22.946], [1.399, 3.47, 24.039], [8.398, 1.999, 22.658], [3.269, 2.52, 16.856], [3.151, 6.136, 22.941], [6.57, 1.869, 19.087], [4.908, 9.976, 22.458], [3.187, 0.611, 20.806], [3.151, 7.572, 24.466], [4.905, 4.727, 22.459], [4.9, 3.47, 24.042], [9.949, 0.142, 17.757], [6.732, 5.888, 20.611], [10.047, 6.82, 18.889], [8.401, 7.249, 22.655], [8.005, 8.405, 16.358], [10.422, 0.637, 20.689], [8.399, 4.723, 22.461], [1.032, 9.381, 17.188], [4.93, 4.494, 20.328], [10.304, 1.807, 18.999], [4.902, 7.251, 22.653], [10.148, 0.884, 22.944], [10.245, 3.341, 20.663], [10.13, 5.915, 20.725], [5.382, 8.653, 18.403], [8.994, 5.735, 15.82], [8.399, 9.974, 22.462], [5.082, 2.889, 16.073], [6.649, 4.76, 24.418], [1.357, 3.075, 18.814], [8.838, 5.101, 18.474], [0.722, 8.481, 19.244], [1.398, 9.976, 22.457], [8.427, -0.182, 16.478], [10.153, 7.572, 24.467], [4.868, 9.881, 20.329], [4.904, 8.72, 24.042], [1.398, 1.999, 22.65], [1.437, 4.44, 20.379], [3.213, 3.389, 20.45], [6.604, 3.421, 20.614], [5.103, 0.801, 16.039], [6.651, 6.134, 22.945], [4.9, 2.001, 22.652], [10.149, 6.135, 22.943], [6.65, 10.01, 24.42], [3.151, 10.013, 24.41], [10.25, 9.405, 15.542], [3.148, 2.322, 24.465], [1.57, 5.888, 18.838], [3.124, 2.079, 18.758], [2.868, 8.103, 17.565], [10.15, 2.322, 24.469], [6.279, 8.464, 20.823], [9.876, 2.843, 17.106], [7.165, 0.522, 17.773], [9.449, 7.55, 15.401], [4.397, 9.844, 16.831], [8.585, 4.041, 16.651], [8.525, 3.305, 14.852], [6.838, 3.443, 17.017], [5.68, 9.123, 12.218], [1.264, 3.26, 14.924], [2.575, 5.697, 13.58], [6.545, 7.435, 19.39], [10.593, 7.428, 16.999], [0.38, 7.2, 14.124], [8.766, 9.563, 11.802], [2.226, 7.883, 12.287], [3.099, 7.048, 19.091], [4.976, 3.112, 18.685], [8.429, 2.506, 19.241], [1.708, 0.446, 18.642], [5.121, 6.517, 13.612], [3.142, 5.886, 20.824], [2.717, 2.667, 11.984], [7.799, 7.762, 13.912], [6.002, 8.108, 13.825]]}, "run_times": ["melt and quench of 2 cells with the learned potential PET-MAD, 64 runs (168 atoms): 2,110 to 6,771 s each on 4 vCPUs (AMD EPYC, Intel Xeon).", "r²SCAN relaxation, 128 runs (168 atoms): 144 to 1,174 s each on 16 vCPUs (AMD EPYC, Intel Xeon).", "HSE06 single point, 4 runs (168 atoms): 467 to 1,101 s each on 16 vCPUs (AMD EPYC)."]}